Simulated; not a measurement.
{"formula": "Pr8B7Cl7", "space_group": "P-1", "property": "optical response and colour of a metal", "method": {"name": "r²SCAN", "program": "our DFT code", "known_error": "In our tests on 21 metals, its reflectance near 633 nm missed the measured one by 4 percentage points in the median, but by 19 to 28 in copper, TiN and AuAl₂, and in an earlier test by 38 in VN."}, "notes": ["The spectrum is that of independent particles, without local fields or spin–orbit coupling. The free electrons' damping isn't calculated, but taken as 0.1 eV. The transitions between bands are smeared by 0.1 eV, and their lifetimes, which would smooth peaks and dips, are left out.", "A reflectance is a flat surface's at normal incidence, and the colour is that of its mirror reflection in daylight. They and ε are means over polarisations. The film is free-standing and has that mean ε, and the sunlight is AM1.5G. The sphere is far smaller than the wavelength, and a value for a range is a mean over photon energy.", "The 4f electrons of Pr are held in the core, so every transition from or to them is missing.", "The remaining notes are on the crystal's structure and ground state.", "Pr is calculated as trivalent, with its 4f electrons held in the core, so their moment and levels are left out. Its PAW file is pslibrary's, regenerated with an added f projector that was set by agreement with VASP."], "values": {"unscreened_plasma_energy_of_free_electrons_eV": null, "polarisation_of_plasmon_and_onset": "none, as they are those of the mean ε", "lowest_plasmon_eV": null, "interband_onset_eV": null, "reflectance_percent": {"450 nm": 31, "550 nm": 32, "633 nm": 35, "650 nm": 36}, "permittivity_at_633_nm": {"ε1": 3.8, "ε2": 8.7}, "interband_ε2": {"0.5 eV": 16, "0.75 eV": 13, "1 eV": 11, "1.25 eV": 11, "1.5 eV": 10, "2 eV": 8.1, "3 eV": 7.1, "5 eV": 4.0}, "colour_CIELAB": {"L*": 63, "a*": 0, "b*": 1, "C*": 1}, "sunlight_absorbed_by_an_opaque_piece_percent": 64, "daylight_through_a_10_nm_film_percent": 48, "width_of_hyperbolic_range_eV": 0.0, "absorption_of_a_small_sphere_in_water_um2_per_um3": {"400 to 700 nm": 17, "700 to 1350 nm": 6.9}, "mean_interband_ε2_from_800_to_2500_nm": 12}, "structure": {"cell": {"a": 7.79, "b": 9.173, "c": 14.366, "alpha": 81.87, "beta": 82.15, "gamma": 64.87}, "sites": [["Pr", "2i", 0.0049, 0.2816, 0.4166], ["Pr", "2i", 0.1113, 0.2949, 0.9682], ["Pr", "2i", 0.1427, 0.8403, 0.7999], ["Pr", "2i", 0.157, 0.5811, 0.2571], ["Pr", "2i", 0.3676, 0.4184, 0.7442], ["Pr", "2i", 0.3825, 0.16, 0.2001], ["Pr", "2i", 0.3816, 0.72, 0.0341], ["Pr", "2i", 0.4916, 0.7308, 0.5749], ["B", "2i", 0.0055, 0.3719, 0.2327], ["B", "2i", 0.0972, 0.5778, 0.874], ["B", "2i", 0.1114, 0.4228, 0.1262], ["B", "2i", 0.2912, 0.4623, 0.068], ["B", "2i", 0.2875, 0.538, 0.9321], ["B", "2i", 0.4916, 0.6435, 0.7475], ["B", "2i", 0.4937, 0.579, 0.8673], ["Cl", "1a", 0, 0, 0], ["Cl", "1d", 0.5, 0, 0], ["Cl", "2i", 0.1082, 0.9739, 0.6031], ["Cl", "2i", 0.1718, 0.3594, 0.5704], ["Cl", "2i", 0.2355, 0.1338, 0.7915], ["Cl", "2i", 0.2564, 0.8805, 0.2116], ["Cl", "2i", 0.3212, 0.6332, 0.432], ["Cl", "2i", 0.3838, 0.0246, 0.3971]], "relaxed_in": "r²SCAN", "starting_structure": "a measured one from the Crystallography Open Database"}, "ground_state": {"method": "r²SCAN", "program": "our DFT code", "energy_above_hull_meV_per_atom": 0, "magnetic_order_without_4f_moments": "none"}, "notes_on_the_results": {"notes": ["In this method it is a semimetal, whose few free carriers depend on how the Fermi level is smeared. Their plasma energy comes out about 1.0 eV (1.3 at 15° from a, 1.0 at 8° from c and 0.4 nearly perpendicular to the ac plane), which is too rough to count as a value, and the plasmon gets none either.", "The mean ε₂ of the transitions between bands is already over 1 at 0.3 eV, the lowest energy that is looked at, so no onset is given.", "At 633 nm, depending on the polarisation, the reflectance runs from 33 to 38%, a contrast of 6 points by the unrounded values.", "The absorption of a small sphere of it in water has no strong, clear peak between 0.5 and 5 eV, but rises to 42 μm² per μm³ by 5 eV. The sphere's plasmon needs ε₁ near −3.5 and a small ε₂.", "From 0.3 eV, the lowest energy that is looked at, to 0.65 eV, ε₁ is negative for one polarisation and positive for another, and that is the widest of several such stretches. But to count as hyperbolic it has to be larger in size than ε₂ in both, and no such range is 0.05 eV wide. Within that stretch it comes nearest at 0.52 eV, where ε is −11 + 14i along a and 15 + 19i at 36° from c."]}, "run_times": {"this_property": ["Our DFT code, r²SCAN single point with independent-particle optics (44 atoms, 90 k-points, 498 bands, k·p interpolation between the k-points): 7.0 min on 16 vCPUs (AMD EPYC)."]}}